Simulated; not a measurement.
{"material": "amorphous Si₉₄Ca₆ oxynitride with 80% N", "family": "silicate glasses and oxynitrides", "design": {"base": "Si", "second": "Ca", "second_percent": 6, "third": null, "third_percent": 0, "fourth": null, "fourth_percent": 0, "nitrogen": 80}, "nominal_atomic_percent": {"Ca": 2.51, "N": 46.47, "O": 11.62, "Si": 39.4}, "method": "One cell of this glass, which learned potentials quenched from the melt and DFT then relaxed. One cell's values scatter about the glass's. Springs kept the hot anions from pairing. So fast a quench leaves more disorder than a real glass has, and the composition may really crystallise or unmix. VASP then calculated the cells in r²SCAN+rVV10 at one k-point, without spin. A learned potential proposes how the ions follow a strain or a field, and directions in which it slides are pinned. That can leave one cell's modulus a fifth too high. The moduli are Voigt's averages, an upper bound. Neighbours are counted within 1.32 times the cation's usual distance to its three nearest anions, and their means are over the cations. The mean bond length averages each kind of bond's median. The formation energy is from the elements' crystals and molecules, with no correction. The electrons' responses are plain r²SCAN's. The spectrum is of independent electrons on a finer mesh, with the empty bands raised by HSE06's shift. Tauc's line is fitted where α is 30,000 to 200,000 per cm, and no gap is given where it ends well below the cells' lowest transitions. The index is at 633 nm, from ε∞ in a finite field, with that spectrum's dispersion.", "check_against_measurements": {"summary": "Against measurements on dense films and bulk glasses of oxides and oxynitrides, this method's mean error, and its root-mean-square error in a change, were: density 1% low and 5% (45 cases); Young's modulus 18% low and 21% (29 cases); index 1% high and 3% (34 cases); dielectric constant κ 3% low and 37% (76 cases); Tauc gap 13% low and 23% (31 cases, and 1 with no value). Over amorphous materials of all sorts, they were 1% high and 2% for 50 bond lengths, and 1% high and 13% for 53 coordination numbers. No formation energy or thermal conductivity was compared.", "properties": {"density": {"bar": "met", "least_change_taken_as_resolved": "12%"}, "Young's modulus": {"bar": "missed, with an error in a change of 21% (23% among films), against a bar of 11% and 64% for predicting no change", "least_change_taken_as_resolved": "26%"}, "refractive index": {"bar": "missed, with an error in a change of 4.1% among films, against a bar of 3.5% and 19% for predicting no change", "least_change_taken_as_resolved": "7%"}, "dielectric constant κ": {"bar": "missed, with an error in a change of 37% (45% among films), against a bar of 15% and 90% for predicting no change", "least_change_taken_as_resolved": "45%"}, "Tauc gap": {"bar": "missed, with an error in a change of 23%, against a bar of 9% and 39% for predicting no change", "least_change_taken_as_resolved": "26%"}, "mean bond length": {"bar": "missed, with an error in a change of 2.7% among films, against a bar of 2% and 22% for predicting no change", "least_change_taken_as_resolved": "4%"}, "mean coordination number": {"bar": "missed, with an error in a change of 13% (15% among films), against a bar of 10% and 69% for predicting no change", "least_change_taken_as_resolved": "17%"}}}, "atoms_in_the_cell": {"Ca": 2, "N": 48, "O": 12, "Si": 41}, "density_g_per_cm3": 2.961, "youngs_modulus_gpa": 211.032, "mean_coordination": 4.14, "mean_bond_length_angstrom": 1.78, "formation_energy_ev_per_atom": -1.394, "bulk_modulus_gpa": 140.496, "shear_modulus_gpa": 84.436, "failures": [], "structure_from_the_learned_potential": {"cubic_cell_side_angstrom": 10.571, "positions_angstrom": {"Ca": [[7.006, 2.122, 6.231], [9.907, 8.343, 7.874]], "N": [[1.283, 3.66, 8.683], [2.905, 10.241, 6.631], [0.463, 4.97, 6.604], [0.629, 7.566, 1.911], [0.317, 0.595, 8.642], [5.527, 0.381, 2.15], [0.12, 2.156, 2.289], [3.344, 4.228, 6.961], [0.913, 4.696, 1.082], [6.65, 9.788, 10.316], [10.082, 8.894, 4.127], [1.246, 2.137, 6.476], [3.771, 6.248, 5.196], [9.035, 4.932, 8.863], [1.619, 7.82, 7.325], [6.899, 4.025, 0.051], [2.956, 1.904, 8.6], [2.199, 8.349, 4.586], [8.153, 6.94, 7.356], [8.767, 6.837, 2.463], [1.677, 8.573, 10.139], [6.636, 7.525, 5.04], [1.279, 10.079, 2.092], [7.414, 9.989, 4.044], [10.044, 3.433, 4.761], [3.99, 9.858, 9.079], [9.445, 9.122, 0.538], [4.892, 3.665, 4.594], [7.151, 3.056, 8.334], [9.07, 10.067, 6.628], [4.409, 4.214, 9.461], [4.925, 8.083, 3.433], [8.585, 5.638, 4.84], [0.641, 6.091, 3.991], [9.456, 1.108, 4.546], [8.237, 0.552, 9.143], [2.997, 1.999, 2.809], [6.606, 4.991, 2.883], [7.271, 2.241, 3.678], [1.469, 0.457, 4.354], [9.058, 4.005, 2.428], [5.437, 1.574, 9.607], [4.255, 8.626, 0.984], [2.9, 6.386, 2.576], [5.057, 6.021, 0.91], [3.517, 7.024, 9.339], [5.183, 3.139, 1.914], [6.929, 8.464, 1.862]], "O": [[3.413, 1.018, 0.585], [5.882, 0.01, 7.464], [9.241, 2.122, 7.085], [4.381, 8.416, 6.453], [9.484, 2.968, 10.502], [0.657, 6.264, 9.113], [8.158, 7.009, 10.248], [6.084, 5.298, 6.27], [8.121, 0.705, 1.553], [3.645, 1.737, 5.392], [6.159, 6.153, 8.937], [2.208, 3.872, 4.665]], "Si": [[8.244, 5.331, 3.091], [5.944, 4.608, 1.322], [10.29, 3.553, 1.289], [10.167, 2.093, 5.734], [3.409, 8.61, 10.117], [9.352, 2.553, 3.42], [5.728, 9.504, 1.151], [7.443, 6.344, 5.975], [10.188, 5.077, 5.104], [4.392, 9.864, 7.411], [2.386, 6.666, 4.189], [4.927, 7.518, 5.041], [3.424, 2.853, 4.211], [4.772, 5.921, 9.765], [8.295, 10.388, 0.167], [7.811, 6.235, 8.83], [8.328, 7.807, 1.072], [2.514, 8.616, 6.246], [3.084, 3.642, 8.566], [4.323, 7.207, 2.008], [6.662, 8.479, 3.574], [0.628, 8.958, 0.903], [1.333, 5.979, 1.944], [8.975, 10.085, 4.926], [6.078, 3.433, 3.375], [10.159, 7.412, 3.27], [1.249, 1.896, 8.333], [5.889, 3.226, 9.436], [3.867, 0.946, 9.615], [8.259, 3.606, 9.591], [2.305, 0.92, 5.719], [6.523, 0.364, 9.048], [7.092, 0.715, 2.873], [9.397, 0.625, 7.879], [1.792, 3.89, 6.279], [1.437, 1.165, 2.702], [1.137, 9.482, 3.748], [4.345, 1.638, 1.798], [1.865, 7.307, 8.886], [4.569, 4.845, 5.83], [0.103, 4.925, 8.352]]}}, "structure_relaxed_by_dft": {"cubic_cell_side_angstrom": 10.554, "positions_angstrom": {"Ca": [[7.124, 1.697, 6.083], [9.842, 8.362, 7.959]], "N": [[1.266, 3.652, 8.654], [2.931, 10.247, 6.606], [0.451, 4.961, 6.591], [0.634, 7.54, 1.925], [0.422, 0.528, 8.552], [5.501, 0.389, 2.133], [0.123, 2.159, 2.301], [3.344, 4.241, 6.955], [0.953, 4.68, 1.058], [6.635, 9.915, 10.249], [10.081, 8.883, 4.126], [1.265, 2.159, 6.445], [3.779, 6.268, 5.216], [8.917, 4.784, 8.753], [1.583, 7.83, 7.309], [6.871, 4.039, 0.002], [2.971, 1.91, 8.585], [2.219, 8.348, 4.585], [8.173, 6.921, 7.36], [8.731, 6.858, 2.485], [1.642, 8.525, 10.126], [6.642, 7.534, 5.029], [1.26, 10.058, 2.088], [7.401, 9.983, 4.021], [9.999, 3.435, 4.755], [3.947, 9.847, 9.068], [9.425, 9.061, 0.542], [4.874, 3.713, 4.563], [7.084, 2.601, 8.503], [9.025, 10.062, 6.609], [4.383, 4.235, 9.445], [4.926, 8.068, 3.418], [8.574, 5.649, 4.833], [0.644, 6.088, 4.002], [9.404, 1.122, 4.564], [8.376, 0.498, 9.16], [2.986, 2.024, 2.788], [6.604, 4.986, 2.86], [7.263, 2.24, 3.64], [1.471, 0.461, 4.344], [9.071, 4.031, 2.43], [5.313, 1.595, 9.84], [4.254, 8.609, 0.948], [2.915, 6.375, 2.583], [5.052, 6.027, 0.887], [3.468, 6.998, 9.306], [5.168, 3.143, 1.899], [6.905, 8.466, 1.806]], "O": [[3.27, 0.968, 0.626], [5.836, 0.199, 7.491], [9.261, 2.113, 7.096], [4.42, 8.437, 6.471], [9.488, 2.94, 10.519], [0.552, 6.256, 9.059], [8.168, 6.914, 10.242], [6.098, 5.305, 6.281], [8.143, 0.693, 1.555], [3.647, 1.771, 5.349], [6.134, 6.161, 8.897], [2.201, 3.913, 4.646]], "Si": [[8.234, 5.339, 3.093], [5.927, 4.615, 1.312], [10.305, 3.553, 1.311], [10.168, 2.106, 5.725], [3.375, 8.592, 10.084], [9.315, 2.554, 3.411], [5.718, 9.525, 1.076], [7.446, 6.357, 5.969], [10.17, 5.074, 5.089], [4.413, 9.91, 7.426], [2.393, 6.663, 4.2], [4.931, 7.539, 5.046], [3.418, 2.897, 4.174], [4.748, 5.936, 9.729], [8.289, 10.337, 0.165], [7.789, 6.179, 8.809], [8.308, 7.774, 1.058], [2.512, 8.625, 6.251], [3.063, 3.645, 8.555], [4.323, 7.21, 1.997], [6.656, 8.467, 3.533], [0.617, 8.926, 0.91], [1.363, 5.967, 1.929], [8.977, 10.053, 4.902], [6.061, 3.437, 3.366], [10.145, 7.394, 3.282], [1.279, 1.885, 8.287], [5.786, 3.185, 9.508], [3.792, 0.918, 9.652], [8.235, 3.476, 9.61], [2.326, 0.935, 5.695], [6.626, 0.734, 9.055], [7.075, 0.713, 2.83], [9.453, 0.606, 7.867], [1.797, 3.909, 6.264], [1.443, 1.162, 2.69], [1.155, 9.462, 3.739], [4.316, 1.633, 1.756], [1.808, 7.275, 8.86], [4.58, 4.855, 5.834], [0.043, 4.883, 8.307]]}}, "run_times": ["melt and quench on the learned potential PET-MAD-S 1.6 (with VASP's single points, to correct its pressure), 6 runs (98 to 103 atoms): 4,999 to 7,793 s each on 4 vCPUs (AMD EPYC).", "r²SCAN+rVV10 relaxation in VASP, 6 runs (98 to 103 atoms): 241 to 772 s each on 16 vCPUs (AMD EPYC).", "r²SCAN response to a field in VASP, 4 runs (98 to 100 atoms): 613 to 968 s each on 16 vCPUs (AMD EPYC, Intel Xeon).", "r²SCAN+rVV10 force constants in VASP, 4 runs (98 to 100 atoms): 445 to 828 s each on 16 vCPUs (AMD EPYC).", "r²SCAN+rVV10 elastic constants in VASP, 6 runs (98 to 103 atoms): 510 to 943 s each on 16 vCPUs (AMD EPYC, Intel Xeon).", "HSE06 levels in VASP, 4 runs (98 to 100 atoms): 63 to 172 s each on 16 vCPUs (AMD EPYC).", "r²SCAN optical spectrum in VASP, 4 runs (98 to 100 atoms): 349 to 808 s each on 16 vCPUs (AMD EPYC)."]}